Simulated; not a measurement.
{"formula": "YNb2Pd9", "space_group": "I4/mmm", "property": "relaxed structure and formation energy", "method": {"name": "r²SCAN", "program": "dft", "known_error": "On alloys and other crystals with few anions or none in our tests, it missed measured formation enthalpies by 0.05 eV per atom and volumes by 1.5% on average. Its competing phases and elements may have used any of our builds. Put on one zero, their energies agreed within 0.13 meV per atom in nine of ten, but about one magnetic run in fifty ended in another state."}, "notes": ["A learned potential took the relaxation's first steps, and DFT finished it. No distortion of lower symmetry was looked for, except any that an order of spins or orbitals brings, so the crystal may be unstable against one.", "The hull is built from a list of measured and predicted phases of these elements, in the same method. Most of those were relaxed by a learned potential and then loosely by DFT, which in a few left the potential's cell as it was.", "In our tests the cohesive energies of 22 transition metals missed by 0.4 eV per atom on average, and a compound carries its elements' errors in proportion.", "The states at the Fermi level are averaged over about 0.1 eV.", "A label such as Pd1 counts that element's sites, in the structure's order.", "The formation energy is relative to hcp Y (ferromagnetic in r²SCAN, unlike the real metal; the moments lower that metal by about 40 meV per Y atom), bcc Nb and fcc Pd (ferromagnetic in r²SCAN, unlike the real metal; the moments lower that metal by about 10 meV per Pd atom).", "Our list of phases has no other structure of this formula, so none was compared."], "structure": {"cell": {"a": 3.97, "c": 24.346}, "sites": [["Y", "2a", 0, 0, 0], ["Nb", "4e", 0, 0, 0.3322], ["Pd", "2b", 0, 0, 0.5], ["Pd", "4d", 0, 0.5, 0.25], ["Pd", "4e", 0, 0, 0.1701], ["Pd", "8g", 0, 0.5, 0.0912]], "relaxed_in": "r²SCAN", "before_relaxation": {"source": "a calculated one, made by putting other elements into a structure from the Materials Project or the Crystallography Open Database and relaxing it with the learned potential PET-OMat", "space_group": "I4/mmm", "cell": {"a": 4.002, "c": 24.532}, "sites": [["Y", "2a", 0, 0, 0], ["Nb", "4e", 0, 0, 0.332], ["Pd", "2b", 0, 0, 0.5], ["Pd", "4d", 0, 0.5, 0.25], ["Pd", "4e", 0, 0, 0.1695], ["Pd", "8g", 0, 0.5, 0.091]]}}, "values": {"formation_energy_eV_per_atom": -0.559, "energy_above_hull_meV_per_atom": 29, "cohesive_energy_eV_per_atom": 5.05, "band_gap_eV": 0.0, "states_at_fermi_level_per_eV_per_atom": 0.31, "unenhanced_sommerfeld_coefficient_mJ_per_K2_per_mol_of_atoms": 0.73, "density_g_per_cm3": 10.67, "volume_Å3_per_atom": 15.99, "magnetic_order": "none", "dimensions_of_bonding": 3, "is_polar": false, "nearest_neighbours_Å": {"Nb–Pd": 2.72, "Pd–Pd": 2.76, "Y–Pd": 2.81}, "neighbours": {"Y": "12 Pd (4 at 2.81 and 8 at 2.98 Å) [cuboctahedron]", "Nb": "12 Pd (4 at 2.72, 4 at 2.81 and 4 at 2.82 Å) [cuboctahedron]", "Pd1": "4 Y at 2.81 Å and 8 Pd at 2.98 Å [cuboctahedron]", "Pd2": "8 Pd (4 at 2.78 and 4 at 2.81 Å) and 4 Nb at 2.82 Å [cuboctahedron]", "Pd3": "8 Pd (4 at 2.76 and 4 at 2.78 Å) and 4 Nb at 2.81 Å [cuboctahedron]", "Pd4": "2 Nb at 2.72 Å, 8 Pd (2 at 2.76, 4 at 2.81 and 2 at 2.98 Å) and 2 Y at 2.98 Å [cuboctahedron]"}, "shortest_distances_of_other_pairs_Å": {"Y–Y": 3.97, "Nb–Nb": 3.97}, "lowest_mixture_of_other_formulas": [{"formula": "NbPd3", "space_group": "Pmmn", "share_of_atoms": 0.667, "formation_energy_eV_per_atom": -0.442, "structure_is_from": "the Materials Project"}, {"formula": "YPd3", "space_group": "Pm-3m", "share_of_atoms": 0.333, "formation_energy_eV_per_atom": -0.883, "structure_is_from": "the Materials Project"}], "energy_above_that_mixture_meV_per_atom": 29}, "notes_on_the_results": {"notes": ["No lower state came from starting with parallel or opposed spins."]}, "run_times": {"relaxation_and_ground_state": ["r²SCAN single point, 8 runs (12 atoms): from 11 s (243 k-points, light settings) to 30 s (243 k-points, spin-polarised, light settings) on 4 vCPUs (Intel Xeon), summing to 2.8 min.", "r²SCAN single point, 4 runs (24 atoms, 100 k-points, spin-polarised, light settings): 13 to 23 s each on 16 vCPUs, summing to 77 s.", "r²SCAN relaxation (12 atoms, 200 k-points, 5 steps): 5 s on 16 vCPUs (AMD EPYC).", "r²SCAN single point with band energies (12 atoms, 256 k-points, bands at 119 k-points): 7 s on 16 vCPUs (AMD EPYC).", "Together these used 35 vCPU-minutes."]}}